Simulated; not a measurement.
{"formula": "Ca6N3IF2", "space_group": "P-3m1", "property": "spin–orbit splittings at the band edges", "method": {"name": "r²SCAN with spin–orbit coupling", "program": "dft", "known_error": "In our tests on 11 semiconductors with no atom heavier than tellurium, r²SCAN's split-off energies were typically 5% under the measured ones (in Carrier and Wei, arXiv:cond-mat/0403409), while its gaps are usually too narrow, and its spin splittings have had only one test against measurement (Sakano et al., arXiv:1205.3005)."}, "notes": ["The bands, and so the gap, were made self-consistent with spin–orbit coupling, with no atom moved.", "The crystal has an inversion, which with time reversal keeps every level twofold, so no band's spins are split.", "The remaining notes are on the crystal's structure and ground state.", "The gap in r²SCAN is typically 20 to 30% too narrow, by our tests.", "With spin–orbit coupling a gap in r²SCAN is usually too narrow, so it needn't be nearer the real one than the gap without."], "values": {"r²SCAN_gap_without_the_coupling_eV": 2.22, "r²SCAN_gap_with_the_coupling_eV": 1.9, "valence_top_at": "Γ", "conduction_bottom_at": "Γ", "valence_spin_splitting_meV": 0, "valence_spin_splitting_coefficient_α_eV_Å": 0, "conduction_spin_splitting_meV": 0, "conduction_spin_splitting_coefficient_α_eV_Å": 0}, "structure": {"cell": {"a": 3.63, "c": 18.588}, "sites": [["Ca", "2c", 0, 0, 0.2346], ["Ca", "2d", "1/3", "2/3", 0.0659], ["Ca", "2d", "1/3", "2/3", 0.6336], ["N", "1a", 0, 0, 0], ["N", "2d", "1/3", "2/3", 0.3004], ["I", "1b", 0, 0, 0.5], ["F", "2d", "1/3", "2/3", 0.8498]], "relaxed_in": "r²SCAN", "starting_structure": "a calculated one, made by putting other elements into a structure from the Materials Project or the Crystallography Open Database and relaxing it with the learned potential PET-OMat"}, "ground_state": {"method": "r²SCAN", "program": "dft", "energy_above_hull_meV_per_atom": 28, "magnetic_order": "none"}, "notes_on_the_results": {"notes": ["Without the coupling, neither edge is a threefold level that lies clear of the other bands, so no split-off energy is given."]}, "run_times": {"this_property": ["r²SCAN+SOC single point with band energies (12 atoms, 98 k-points, with a search for the band edges over many further k-points): 20 s on 16 vCPUs (Intel Xeon)."]}}